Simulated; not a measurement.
{"formula": "Cs2CuCdBr6", "space_group": "I4/mmm", "property": "effective masses", "method": {"name": "r²SCAN+rVV10 without spin–orbit coupling or phonons, as the bare bands' conductivity masses, averaged over each edge's carriers at 300 K", "program": "The DFT code and BoltzTraP2 26.3.1"}, "notes": ["A carrier's mass is the harmonic mean over directions.", "The distance to the next band is the least at one k-point, among the states within 0.1 eV of the edge.", "The masses are averaged over magnetic domains.", "The moments are held in their order, which a real crystal may have lost at 300 K. Another order, even of nearly the same energy, can halve or double a heavy mass.", "The remaining notes are on the crystal's structure and ground state.", "Without a U, the gap in r²SCAN+rVV10 of a compound with moments on an open d shell can be several times too narrow.", "r²SCAN+rVV10 can choose the wrong magnetic order, or give one to a crystal that really has none."], "caution": "Some of these results are doubtful; see the notes after them.", "values": {"electron_mass_mₑ": 3.0, "electron_masses_by_direction_mₑ": {"in the ab plane": 2.1, "along c": 36}, "electron_density_of_states_mass_mₑ": 6.1, "effective_density_of_conduction_states_at_300_K_per_cm3": 3.8e+20, "distance_to_the_next_conduction_band_of_its_spin_eV": 2.01, "hole_mass_mₑ": 0.99, "hole_masses_by_direction_mₑ": {"in the ab plane": 0.96, "along c": 1.1}, "hole_density_of_states_mass_mₑ": 1.4, "effective_density_of_valence_states_at_300_K_per_cm3": 4e+19, "distance_to_the_next_valence_band_of_its_spin_eV": 0.23}, "structure": {"cell": {"a": 7.518, "c": 11.116}, "sites": [["Cs", "4d", 0, 0.5, 0.25], ["Cu", "2a", 0, 0, 0], ["Cd", "2b", 0, 0, 0.5], ["Br", "4e", 0, 0, 0.2673], ["Br", "8h", 0.2303, 0.2303, 0]], "relaxed_in": "r²SCAN+rVV10", "starting_structure": "a calculated one from the Alexandria database"}, "ground_state": {"method": "r²SCAN+rVV10", "program": "dft", "energy_above_hull_meV_per_atom": 27, "magnetic_order": "antiferromagnetic"}, "notes_on_the_results": {"notes": ["The gap of these bands, 0.47 eV, is well under HSE06's, 1.61, but HSE06 can overstate the gaps of such compounds, so either may be the nearer.", "The magnetic cell is twice as large as the crystal's primitive cell. That folds the bands, so the next band can be the same one, brought from another wavevector."], "on_the_method": {"known_error": "We have no test on magnets or on bands as narrow as its electrons', whose masses depend strongly on the functional, and whose real carriers often hop as small polarons."}}, "run_times": {"this_property": ["r²SCAN+rVV10 single point with band energies, 6 runs (20 atoms, 64 k-points, spin-polarised): from 31 s (bands at 1 k-point) to 3.4 min (bands at 320 k-points) on 16 vCPUs, summing to 11 min.", "BoltzTraP2, band interpolation and Boltzmann transport (20 atoms, 8 bands, 413 irreducible k-points): 3 s on 4 vCPUs (AMD EPYC).", "Together these used 3.0 vCPU-hours."]}}